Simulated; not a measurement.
{"formula": "Mg2Ag5In3", "space_group": "C2/m", "property": "Bader charges", "method": {"name": "r²SCAN, with Bader's analysis of the density", "program": "our DFT code", "known_error": "In our tests on over 100 crystals, our DFT code's and VASP's mean charges of an element differed by 0.01 e in the median, and by about 0.3 e at most, in perchlorates, where our DFT code's match a calculation with all the electrons."}, "notes": ["Sites are numbered by element in the order of the structure's list, and are given only where an element's atoms differ by 0.05 e or more.", "A Bader charge is not an oxidation state: in a salt it's usually smaller, and in an alloy it also counts how the atoms share the space.", "Our own script averages the atoms' charges, and gives any maximum of the density on a bond between two like atoms of a non-metal or metalloid to those atoms.", "Electrons between the atoms, as in an electride, count as an atom's unless the density has a maximum there."], "structure": {"cell": {"a": 9.908, "b": 4.658, "c": 8.823, "beta": 94.05}, "sites": [["Mg", "4i", 0.4566, 0, 0.2165], ["Ag", "2a", 0, 0, 0], ["Ag", "4i", 0.1679, 0, 0.2627], ["Ag", "4i", 0.3372, 0, 0.5333], ["In", "2c", 0, 0, 0.5], ["In", "4i", 0.2486, 0, 0.8755]], "relaxed_in": "r²SCAN", "starting_structure": "a calculated one from the Alexandria database"}, "values": {"mean_charges_e": {"Mg": 1.52, "Ag": -0.59, "In": -0.04}, "charges_of_unlike_sites_e": {"Ag1": -0.81, "Ag2": -0.65, "Ag3": -0.41, "In1": 0.23, "In2": -0.17}, "mean_basin_volumes_Å3": {"Mg": 7.5, "Ag": 22.8, "In": 24.8}}, "ground_state": {"method": "r²SCAN", "program": "our DFT code", "energy_above_hull_meV_per_atom": 70, "magnetic_order": "none"}, "run_times": {"this_property": ["Our DFT code, r²SCAN single point with Bader charges (10 atoms, 450 k-points): 29 s on 16 vCPUs (Intel Xeon)."]}}